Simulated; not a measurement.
{"formula": "Sc4MgRu", "space_group": "P4/mmm", "property": "a calculation that gave no result", "of": {"calculation": "magnetocrystalline anisotropy", "settings": {"functional": "r2SCAN", "self-consistent": false}}, "method": {"name": "magnetocrystalline anisotropy, for the crystal as relaxed in r²SCAN", "program": "dft"}, "notes": ["The remaining notes are on the crystal's structure and ground state.", "r²SCAN can give a metal moments that are too large, or that the real one lacks, and can choose the wrong order."], "structure": {"cell": {"a": 3.273, "c": 12.155}, "sites": [["Sc", "2g", 0, 0, 0.3758], ["Sc", "2h", 0.5, 0.5, 0.1851], ["Mg", "1a", 0, 0, 0], ["Ru", "1d", 0.5, 0.5, 0.5]], "relaxed_in": "r²SCAN", "starting_structure": "a calculated one from the Alexandria database"}, "ground_state": {"method": "r²SCAN", "program": "dft", "energy_above_hull_meV_per_atom": 47, "magnetic_order": "antiferromagnetic"}, "notes_on_the_results": {"notes": ["The anisotropy is not settled, since the spins' response to spin–orbit coupling could not be solved."]}, "run_times": {"this_calculation": ["r²SCAN single point with force-theorem magnetic anisotropy, stopped by an error (12 atoms, 162 k-points, spin-polarised): 1.7 min on 16 vCPUs (Intel Xeon)."]}}